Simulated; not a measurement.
{"formula": "CsNaPb2Cl6", "space_group": "R3", "property": "refractive index and optical absorption", "method": {"name": "r²SCAN with spin–orbit coupling, by independent particles, with the shift that would give HSE06's gap without the coupling, and without excitons, local fields or phonons", "program": "dft", "known_error": "In our tests it missed 15 measured gaps of compounds of Tl, Pb or Bi by 0.4 eV on average, mostly too low, and eight refractive indices were 4% too high."}, "notes": ["Each transition is smeared by 0.1 eV, which limits how well an onset is placed.", "If this is a halide perovskite, its gap with the coupling is far too narrow: in our tests by 0.5 eV with germanium, and in static cubic cells by 1.1 to 2.1 with tin and 1.5 with lead.", "The remaining notes are on the crystal's structure and ground state.", "Without spin–orbit coupling, the gap in r²SCAN+rVV10 of a halide of Tl or Pb is typically about 10% too narrow.", "With spin–orbit coupling a gap in r²SCAN+rVV10 is usually too narrow, so it needn't be nearer the real one than the gap without."], "structure": {"cell": {"a": 7.516, "c": 19.643}, "sites": [["Cs", "3a", 0, 0, 0], ["Na", "3a", 0, 0, 0.4619], ["Pb", "3a", 0, 0, 0.2597], ["Pb", "3a", 0, 0, 0.7744], ["Cl", "9b", 0.0109, 0.348, 0.5238], ["Cl", "9b", 0.0197, 0.5686, 0.0269]], "relaxed_in": "r²SCAN+rVV10", "starting_structure": "a calculated one from the Alexandria database"}, "values": {"refractive_index_at_long_wavelengths": 1.93, "electronic_permittivity": 3.71, "refractive_index_at_589_nm": 2.03, "refractive_index_at_589_nm_by_polarisation": {"across c": 2.02, "along c": 2.03}, "birefringence_at_long_wavelengths": 0.007, "birefringence_at_589_nm": 0.013, "abbe_number": 10, "onset_of_direct_absorption_at_1_per_μm_eV": 2.77, "onset_above_band_gap_eV": 0.07, "onset_of_direct_absorption_at_10_per_μm_eV": 3.6, "direct_absorption_at_589_nm_per_μm": 0, "efficiency_of_an_ideal_solar_cell_0.5_μm_thick_by_direct_absorption_percent": 6.9}, "ground_state": {"method": "r²SCAN+rVV10", "program": "dft", "energy_above_hull_meV_per_atom": 69, "magnetic_order": "none"}, "notes_on_the_results": {"notes": ["Every transition is moved up by 0.40 eV, which without the coupling would make the least direct gap 3.88 eV, as in HSE06. The coupling narrows r²SCAN's least direct gap by 1.12 eV, to 2.35 eV, which the shift makes 2.76 eV. It narrows r²SCAN's band gap by 1.13 eV, and the same change turns the 3.83 eV in HSE06 into 2.70 eV.", "The polarisations' onsets lie close together: their spread, from where one reaches 1 per μm to where all do, is 0.01 eV.", "Up to 10 eV, the mean ε₂, smoothed by 0.1 eV, has a peak of 3.9 at 5.3 eV.", "Sunlight (AM1.5G) offers 4.0 mA/cm² above the band gap of 2.70 eV, of which a film 500 nm thick on a mirror, with no reflection at its front, absorbs 3.1 by direct transitions. With only the radiative loss of a perfect absorber with that gap, a film's efficiency would be 6.9%.", "Without the coupling, by the same functional and shift, absorption would reach 1 per μm at 3.88 eV, which is 0.05 eV above its band gap of 3.83 eV; the index at 589 nm would be 1.95; the Abbe number would be 17.7; a film's efficiency would be 0.1%."]}, "run_times": {"this_property": ["r²SCAN single point, 2 runs (10 atoms): 9 s (3×3×3 k-mesh) and 21 s (5×5×5 k-mesh) on 4 vCPUs (Intel Xeon).", "r²SCAN single point with band energies, 2 runs (10 atoms, 3×3×3 k-mesh): 19 s (bands at 18 k-points) and 31 s (bands at 51 k-points) on 4 vCPUs (Intel Xeon).", "HSE06 single point with band energies (10 atoms, 16 k-points, bands at 1 k-point): 9 s on 16 vCPUs (Intel Xeon).", "r²SCAN+SOC single point with band energies (10 atoms, 3×3×3 k-mesh, with a search for the band edges over many further k-points): 9 s on 16 vCPUs (Intel Xeon).", "r²SCAN+SOC single point with independent-particle optics (10 atoms, 4×4×4 k-mesh, 12×12×12 k-mesh for the optics, 200 bands): 8.3 min on 16 vCPUs (Intel Xeon).", "r²SCAN single point with independent-particle optics (10 atoms, 4×4×4 k-mesh, 12×12×12 k-mesh for the optics, 100 bands): 46 s on 16 vCPUs (Intel Xeon).", "r²SCAN single point with independent-particle optics (10 atoms, 4×4×4 k-mesh, 100 bands, k·p interpolation between the k-points): 47 s on 4 vCPUs (Intel Xeon).", "Together these used 2.7 vCPU-hours."]}}